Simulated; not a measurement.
{"formula": "Sr2In2O5", "space_group": "C2/m", "property": "point defect", "of": {"defect": "interstitial H"}, "method": {"name": "DD-RSH-CAM supercell at one k-point, with the atoms held where r²SCAN left them after a search in PBEsol, and corrected for its size", "program": "VASP 6.6.1, with our DFT code for the band gap and the permittivities, and pydefect 0.10.1 for the correction", "known_error": "Hydrogen's levels were 0.13 eV from measured ones on average in eight semiconductors, though in wide gaps it came out deep where a shallow state is also seen."}, "notes": ["Charges from +1 to −1 were calculated, in a supercell of 72 atoms whose images lie 10.6 Å apart. There, at one mean-value k-point, away from Γ, VASP relaxed eleven defect structures with PBEsol, and then, with r²SCAN, the best at each charge that the defect held. A relaxation stops, often at its first step in the second functional, once it is predicted to gain under 4 meV more in the first or 8 meV in the second, and that gain is counted. One that runs out of steps may have up to 50 meV left. The size correction (after Kumagai and Oba) uses a static permittivity of 10.8 to 18.6 by axis.", "VASP then ran DD-RSH-CAM on four of the defect's structures and on the perfect cell, with the atoms held. Those are the states that were stable in r²SCAN or might become so, and the hybrid hasn't tested any other charge. The valence-band top is the perfect cell's highest level, moved by r²SCAN's step from its k-point to the true top, and the gap of 4.2 eV is DD-RSH-CAM's by our DFT code. DD-RSH-CAM's share of exact exchange falls from 100% at short range to 25% at long range, which is the inverse of the crystal's electronic permittivity, and is half way between at 0.3 Å.", "Only its likeliest places were calculated, so a lower one may have been missed. Only the nearest neighbours are listed, so longer bonds may be left out.", "The remaining notes are on the crystal's structure and ground state.", "The gap of an oxide of Zn, Cd, In or tetravalent Sn in r²SCAN is often half the real one."], "caution": "Some of these results are doubtful; see the notes after them.", "values": {"host_band_gap_eV": 4.17, "stable_charges": [1, 0], "transition_levels": [{"charges": "+1/0", "above_valence_band_eV": 4.15, "below_conduction_band_eV": 0.02, "kind": "shallow donor"}]}, "structure": {"cell": {"a": 11.621, "b": 4.124, "c": 6.694, "beta": 123.84}, "sites": [["Sr", "4i", 0.3756, 0, 0.7252], ["In", "4i", 0.1117, 0, 0.8079], ["O", "2a", 0, 0, 0], ["O", "4i", 0.122, 0, 0.4998], ["O", "4i", 0.3497, 0, 0.0836]], "relaxed_in": "r²SCAN", "starting_structure": "a calculated one from the Alexandria database"}, "ground_state": {"method": "r²SCAN", "program": "our DFT code", "energy_above_hull_meV_per_atom": 87, "magnetic_order": "none"}, "notes_on_the_results": {"notes": ["As the Fermi level rises through the gap, the defect's charge goes from +1 to 0. (+1/0) is shallow: no deeper state of its electron was found, and a hydrogen-like model with a calculated band mass of 0.3 free-electron masses binds it by roughly 0.022 eV. No negative state was found to be stable in the gap (though the crossing (+1/−1) lies only 0.07 eV inside the conduction band).", "Counting from the valence-band top, the study from r²SCAN's energies, in HSE06's gap of 3.0 eV, has (+1/0) shallow, about 0.022 eV from the conduction-band bottom by a hydrogen-like model.", "At a charge of +1, it has 1 O at 0.99 Å.", "These further numbers aren't settled. Another state at a charge of 0 isn't counted, since some of the charge is in a band. If it is counted, then by DD-RSH-CAM's own states, at +1, 0 and −1, (+1/0) lies 0.18 eV inside the conduction band. The energy of so spread an electron depends on the cell. At its one k-point, the perfect crystal's lowest empty level lies 0.78 eV above the conduction-band bottom, and the electron gains up to 0.43 eV by exchange with itself.", "A shallow level's depth isn't the hybrid's own, since the model takes its mass and permittivity from the study in r²SCAN. In our tests on nine oxides of Zn, Cd or main-group metals, DD-RSH-CAM's gap was always wider than the measured one, by 0.7 eV on average. So this gap may be too wide, and levels may lie nearer one edge or both than is given.", "The remaining notes are on the crystal's structure and ground state.", "Another structure of this formula, a measured one (COD 2002271) in space group Ima2, lies 41 meV per atom below the crystal."]}, "run_times": {"this_property": ["Our DFT code, r²SCAN DFPT permittivity and Born charges with their ground state (9 atoms, 120 k-points, further k-points of its own for the field's response): 19 s on 16 vCPUs (AMD EPYC).", "Our DFT code, RPA@r²SCAN dielectric matrix at one q-point with its ground state (9 atoms, 4 k-points, 1,196 empty bands, 150 eV screening cutoff): 9 s on 16 vCPUs (AMD EPYC).", "Our DFT code, DD-RSH-CAM single point (9 atoms, 72 k-points): 21 s on 16 vCPUs (AMD EPYC).", "Our DFT code, DD-RSH-CAM's screened stand-in single point with band energies (9 atoms, 72 k-points, bands at 3 k-points): 42 s on 16 vCPUs (AMD EPYC).", "Our DFT code, r²SCAN single point (9 atoms, 72 k-points): 4 s on 4 vCPUs (AMD EPYC).", "Our DFT code, HSE06 single point with band energies (9 atoms, 72 k-points, bands at 3 k-points): 80 s on 16 vCPUs (Intel Xeon).", "Our DFT code, r²SCAN single point with band energies (9 atoms, 135 k-points, bands at 4 k-points): 4 s on 4 vCPUs (AMD EPYC).", "Our DFT code, r²SCAN DFPT Γ-point phonons, permittivity and Born charges with their ground state (9 atoms, 120 k-points, further k-points of its own for the field's response): 32 s on 16 vCPUs (AMD EPYC).", "pydefect, finite-size charge corrections, 14 runs: 2 to 3 s each on 4 vCPUs (AMD EPYC), summing to 31 s.", "Its runs, timed or not, include those on the perfect crystal, and the semilocal search for the defect's structures."]}}